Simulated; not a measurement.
{"formula": "Y6MgAl3", "space_group": "P2_1/m", "property": "Bader charges", "method": {"name": "r²SCAN, with Bader's analysis of the density", "program": "our DFT code", "known_error": "In our tests on over 100 crystals, our DFT code's and VASP's mean charges of an element differed by 0.01 e in the median, and by about 0.3 e at most, in perchlorates, where our DFT code's match a calculation with all the electrons."}, "notes": ["Sites are numbered by element in the order of the structure's list, and are given only where an element's atoms differ by 0.05 e or more.", "A Bader charge is not an oxidation state: in a salt it's usually smaller, and in an alloy it also counts how the atoms share the space.", "Our own script averages the atoms' charges, and gives any maximum of the density on a bond between two like atoms of a non-metal or metalloid to those atoms.", "Electrons between the atoms, as in an electride, count as an atom's unless the density has a maximum there."], "structure": {"cell": {"a": 9.294, "b": 5.182, "c": 11.38, "beta": 107.94}, "sites": [["Y", "2e", 0.0422, 0.25, 0.412], ["Y", "2e", 0.2374, 0.25, 0.9982], ["Y", "2e", 0.3744, 0.25, 0.3403], ["Y", "2e", 0.3944, 0.25, 0.6205], ["Y", "2e", 0.6778, 0.25, 0.2064], ["Y", "2e", 0.848, 0.25, 0.82], ["Mg", "2e", 0.5414, 0.25, 0.908], ["Al", "2e", 0.1212, 0.25, 0.7136], ["Al", "2e", 0.7255, 0.25, 0.5262], ["Al", "2e", 0.9637, 0.25, 0.1166]], "relaxed_in": "r²SCAN", "starting_structure": "a calculated one from the Alexandria database"}, "values": {"mean_charges_e": {"Y": 1.1, "Mg": -0.8, "Al": -1.93}, "charges_of_unlike_sites_e": {"Y1": 1.3, "Y2": 1.2, "Y3": 0.84, "Y4": 0.86, "Y5": 1.18, "Y6": 1.19, "Al1": -1.87, "Al2": -2.11, "Al3": -1.8}, "mean_basin_volumes_Å3": {"Y": 21.0, "Mg": 28.9, "Al": 35.3}}, "ground_state": {"method": "r²SCAN", "program": "our DFT code", "energy_above_hull_meV_per_atom": 61, "magnetic_order": "none"}, "run_times": {"this_property": ["Our DFT code, r²SCAN single point with Bader charges (20 atoms, 168 k-points): 22 s on 16 vCPUs (Intel Xeon)."]}}